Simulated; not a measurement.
{"formula": "Pb3(PO4)2", "space_group": "C2/c", "property": "electric field gradients and quadrupole couplings", "method": {"name": "r²SCAN+rVV10", "program": "dft", "known_error": "In our tests on 74 crystals, 83 quadrupole couplings of various elements lay typically 10% from the measured ones, and within 25% four times in five, though small ones can be far off."}, "notes": ["The gradients are for atoms at rest. Vzz is the tensor's principal value of largest size. A coupling is the size of eQVzz/h, for the isotope's tabulated quadrupole moment Q (Stone, IAEA, INDC(NDS)-0833, 2021). A site's number counts its element's sites in the structure's order.", "Spin–orbit coupling is left out, which can move the gradients at and beside Pb. In our tests it moved some heavy elements' by next to nothing, and Bi's in Bi₂Se₃ by over half.", "We haven't compared a gradient at Pb1 and Pb2 with measurement, so the known error doesn't cover it.", "The remaining notes are on the crystal's structure and ground state.", "The gap in r²SCAN+rVV10 is typically 20 to 30% too narrow, by our tests.", "With spin–orbit coupling a gap in r²SCAN+rVV10 is usually too narrow, so it needn't be nearer the real one than the gap without."], "structure": {"cell": {"a": 13.748, "b": 5.689, "c": 9.337, "beta": 102.5}, "sites": [["Pb", "4e", 0, 0.2124, 0.25], ["Pb", "8f", 0.1839, 0.3089, 0.6498], ["P", "8f", 0.103, 0.2486, 0.9473], ["O", "8f", 0.011, 0.2288, 0.5814], ["O", "8f", 0.1351, 0.4699, 0.8713], ["O", "8f", 0.1447, 0.2767, 0.1148], ["O", "8f", 0.1465, 0.0289, 0.8876]], "relaxed_in": "r²SCAN+rVV10", "starting_structure": "a measured one from the Crystallography Open Database"}, "values": {"sites": {"Pb1": {"Vzz_1e21_V_per_m2": -16.6, "asymmetry": 0.22}, "Pb2": {"Vzz_1e21_V_per_m2": -17.7, "asymmetry": 0.39}, "P": {"Vzz_1e21_V_per_m2": 0.68, "asymmetry": 0.61}, "O1": {"Vzz_1e21_V_per_m2": 9.41, "asymmetry": 0.13, "Vzz_axis": "towards a neighbouring P", "isotope": "17O", "quadrupole_coupling_size_MHz": 5.82, "highest_NQR_line_MHz": 1.74}, "O2": {"Vzz_1e21_V_per_m2": 7.01, "asymmetry": 0.56, "Vzz_axis": "towards a neighbouring P", "isotope": "17O", "quadrupole_coupling_size_MHz": 4.34, "highest_NQR_line_MHz": 1.24}, "O3": {"Vzz_1e21_V_per_m2": 7.28, "asymmetry": 0.48, "Vzz_axis": "towards a neighbouring P", "isotope": "17O", "quadrupole_coupling_size_MHz": 4.51, "highest_NQR_line_MHz": 1.3}, "O4": {"Vzz_1e21_V_per_m2": 7.65, "asymmetry": 0.1, "Vzz_axis": "towards a neighbouring P", "isotope": "17O", "quadrupole_coupling_size_MHz": 4.74, "highest_NQR_line_MHz": 1.42}}}, "ground_state": {"method": "r²SCAN+rVV10", "program": "dft", "energy_above_hull_meV_per_atom": 0, "magnetic_order": "none"}, "notes_on_the_results": {"notes": ["By Löwdin's projections, O1's p orbital along the axis of Vzz holds 1.54 electrons, and the two across it 1.79 each on average; O3's p orbital along the axis of Vzz holds 1.56 electrons, and the two across it 1.75 each on average; O4's p orbital along the axis of Vzz holds 1.56 electrons, and the two across it 1.76 each on average. These counts move charge from anions to cations, so they compare only between sites with like neighbours, and to about 0.03 electron. In our tests such counts followed large changes of a gradient, but not always those of about 10%."]}, "run_times": {"this_property": ["r²SCAN+rVV10 single point with electric field gradients (26 atoms, 120 k-points): 16 s on 16 vCPUs (AMD EPYC).", "r²SCAN+rVV10 single point (26 atoms, 120 k-points): 24 s on 16 vCPUs (AMD EPYC).", "Together these used 11 vCPU-minutes."]}}